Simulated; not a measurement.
{"defect": "interstitial H", "place": "0.4 Å into the amorphous SiO₂ from interface 1, strained Si₀.₇₅Ge₀.₂₅(110) under SiO₂", "stack": "SiO₂ on strained Si₀.₇₅Ge₀.₂₅(110)", "series": ["interstitial H beside site 161 in a stack of SiO₂ on Si(110), and in stacks of the same bonding, by the channel's share of Ge", "interstitial H in a stack of SiO₂ on strained Si₀.₇₅Ge₀.₂₅(110), by its depth at interface 1, strained Si₀.₇₅Ge₀.₂₅(110) under SiO₂"], "model": "The clean cell has 231 atoms and is 10.9 × 11.5 Å in the plane. It repeats 19 Å of Si₀.₇₅Ge₀.₂₅ and 12 Å of amorphous SiO₂, with no vacuum. In the plane the Si₀.₇₅Ge₀.₂₅ has r²SCAN's lattice constant of Si (a = 5.444 Å). The alloy has its share of Ge in each plane, at random, but its atoms that bond to the film's anions are all Si, and so are those that bear H. Its band edges are those of a 16-atom cell, which in r²SCAN lay within 0.06 eV (about 10% of the gap) of the mean of six random 64-atom ones. The film is one small, fully bonded network of about 2.3 g/cm³, which stands in for the glass. The channel's atoms with one, two and three bonds to O number 10, 1 and 0 at interface 1, and 10, 0 and 0 at interface 2. The cell has the bonds of a model of SiO₂ on Si(110). That is one of 48 networks that were annealed by switching bonds under a model of springs, with six H atoms on chosen sorts of site. The learned potential PET-MAD relaxed the lowest, and r²SCAN chose among eight for a low energy, a clean gap, a small field in the channel and a usual density. The cell was aged until 47 anneals and pushes with PET-MAD proposed nothing that r²SCAN put 0.01 eV lower. r²SCAN then relaxed its atoms and its period. A real interface has many local structures, and this is only one.", "method": "Plane-wave PAW DFT in our DFT code, with waves that fade out about a cutoff of 510 eV and end at 561, the one k-point (¼, ¼, ¼) and 0.01 eV of Gaussian smearing. The meta-GGA r²SCAN and the screened hybrid HSE06 each relaxed all the atoms, at a fixed lattice. The learned potential PET-MAD, which knows no charge, relaxed 74 starts near this site and proposed 31 forms. Rough neutral single points, and then the relaxed states' orbitals, suggested which charges could be stable with the Fermi level between about -1.6 and 2.5 eV on HSE06's scale below. No charge past ±4 was tried, nor past ±2 in a cell that differs from the clean one only by an O atom or an added H. r²SCAN relaxed the likeliest forms, and some that were built by rule, with the charge +1, 0 or −1. In each charge that it held, it also relaxed any new form among the lowest two that another learned potential found from those forms and 32 or more distortions. That search had two rounds, whose starts and forms are counted together, repeats included. The second had more and other distortions, and handed up to twice as many forms to r²SCAN. HSE06 relaxed the lowest of them and further starts, with the charge +1, 0 or −1. Each charge's lowest state was then solved again, in every functional, with a free spin and a search for lower electronic states. A charge counts only if it stays at the defect. Its periodic images are removed by this study's own solution of Komsa and Pasquarello's model, with a Gaussian charge and a fitted dipole between layers of calculated permittivity, lined up at the far atoms. As a check, HSE06 relaxed each state again in a cell of twice the area, without that search. A layer's band edges are calculated apart, in the same functional on a k-mesh, and lined up by the potential at its inner atoms. They are the bulk material's, and lack a thin layer's confinement, though a monolayer's are those of the lone sheet. A crystal's have r²SCAN's shift from spin–orbit coupling, which nothing else has, and a glass's lie in the tails of its bands. No energy has vibrations or temperature.", "known_errors": "Against 10 measured levels of dangling bonds at Si and SiC under SiO₂, HSE06 was 0.58 eV off on average (28% of the gap). That failed our check, as it did no better between like cases than predicting no change. On Si its +1/0 levels were on average 0.31 eV too low (28%), and its 0/−1 levels 0.13 eV too high (12%). On SiC those of a C adatom over a second-layer C, which may not be the measured centre, were 2.01 eV too high (62%). Against 46 measured levels of main-group defects in bulk crystals, placed in the middle of such stacks' channels, HSE06 gave a value for 43, and was 0.13 eV off on average (7% of the gap). That missed our marks, but beat predicting no change between like cases. Against 24 measured levels of transition metals placed likewise, HSE06 was 0.18 eV off on average (13% of the gap). That passed our check. Against 9 measured levels in insulators, which are less surely assigned, HSE06 gave a value for 7, and was 0.54 eV off on average (8% of the insulator's calculated gap), mostly too low. That missed our marks, but beat predicting no change between like cases. Against 36 measured valence offsets at insulators, HSE06 was 0.73 eV off on average (36% of their size), mostly too low. That missed our marks, but beat predicting no change between like cases. HSE06's isotropic hyperfine couplings were a median of 22% from 9 measured ones. That missed our marks, but beat predicting no change between like cases. A 4×4 k-mesh moved r²SCAN's formation energies of seven defects by up to 0.03 eV (about 1%) in a stack on Si that is 12 Å wide, and a Si vacancy's by 0.18 eV (about 5%) in one of 11 Å. The search for forms had one round unless the method says two, and it can miss a lower one, above all in a glass. After one round, a harder search put some charge over 0.1 eV lower in r²SCAN in 18 of 70 random defects, by 0.55 eV on average (19% of those formation energies) and up to 1.3. After two, a third round did so in 8 of 50 others, by 0.47 eV on average (23% of those formation energies) and up to 1.0. A state with fewer than two unpaired electrons had our DFT code's light search for lower electronic states, and its standard one lowered none of 180 such states. In 139 defects, VASP's r²SCAN levels on the same structures differed by 0.02 eV on average (0.8% of the first layer's HSE06 gap).", "notes": ["In HSE06's charge −1 the defect's rebonding has left Ge101 short of a bond, about 4 Å away and 2.7 Å into the Si₀.₇₅Ge₀.₂₅ from interface 1, strained Si₀.₇₅Ge₀.₂₅(110) under SiO₂. A carrier on such an atom counts as staying at the defect, but the place given and the model of the images don't follow it there. ", "The defect may have further levels in its own layer's wider gap, since a charge whose orbital lies in the bands of Si₀.₇₅Ge₀.₂₅ can't be kept on it here.", "At a level outside the gap of Si₀.₇₅Ge₀.₂₅, one of the two charges would in time give its carrier to those bands. It stays at the defect here, since this thin cell's gap is wider or its own atoms hold it."], "conventions": "Edges, levels and orbitals count from each functional's own valence edge of Si₀.₇₅Ge₀.₂₅, where that layer comes nearest to the defect. A formation energy has the Fermi level there, and exchanges atoms with H₂ molecules. Atoms keep their numbers in the clean stack. The near atoms' places count from the defect's centre, with z across the layers. Each is at its periodic image nearest that, so a bond may cross the cell's edge. An IAO charge is an atom's charge in our DFT code's intrinsic atomic orbitals. A distortion includes any shift of whole layers against each other, which so small a cell can exaggerate.", "band_edges_eV": {"HSE06": {"Si₀.₇₅Ge₀.₂₅": {"valence": 0.0, "conduction": 0.9}, "amorphous SiO₂": {"valence": -3.81, "conduction": 3.66}}, "HISS": {"Si₀.₇₅Ge₀.₂₅": {"valence": 0.0, "conduction": 1.16}, "amorphous SiO₂": {"valence": -4.32, "conduction": 4.23}}, "TASK": {"Si₀.₇₅Ge₀.₂₅": {"valence": 0.0, "conduction": 0.82}, "amorphous SiO₂": {"valence": -3.56, "conduction": 4.94}}, "r²SCAN": {"Si₀.₇₅Ge₀.₂₅": {"valence": 0.0, "conduction": 0.55}, "amorphous SiO₂": {"valence": -3.2, "conduction": 3.16}}, "G₀W₀ from HSE06, in the bulk crystal, on HSE06's scale, with no like correction to the defect's levels": {"known_error": "G₀W₀'s edges aren't shown to be better than the hybrids'.", "Si₀.₇₅Ge₀.₂₅": {"valence": -0.55, "conduction": 0.61}}}, "lowest held charges as the Fermi level rises through the gap of Si₀.₇₅Ge₀.₂₅": {"HSE06": ["+1", "−1"], "HISS": ["+1", "−1"], "TASK": ["+1", "−1"], "r²SCAN": ["+1", "−1"]}, "charge_transition_levels": [{"charges": "+1/0", "against Si₀.₇₅Ge₀.₂₅": {"over the conduction edge": ["HSE06", "HISS", "r²SCAN"], "in the gap": ["TASK"]}, "in_HSE06": {"both_charges_can_be_the_lowest": false, "mass_weighted_distortion_angstrom_root_u": 10.4, "note": "The two charges differ in their bonds, so the distortion and any relaxation energy include that rebonding, which may have a barrier.", "from the edges of Si₀.₇₅Ge₀.₂₅, eV": {"under_conduction": -0.15}, "from the edges of amorphous SiO₂, eV": {"over_valence": 4.86, "under_conduction": 2.61}, "at the fixed atoms of charge 0": {"vertical_level_eV": -0.17, "relaxation_energy_eV": 1.22}}}, {"charges": "+1/−1", "eV": {"HSE06": 0.52, "HISS": 0.77, "TASK": 0.17, "r²SCAN": 0.25}, "against Si₀.₇₅Ge₀.₂₅": {"in the gap": ["HSE06", "HISS", "TASK", "r²SCAN"]}, "in_HSE06": {"both_charges_can_be_the_lowest": true, "mass_weighted_distortion_angstrom_root_u": 12.3, "note": "The two charges differ in their bonds, so the distortion and any relaxation energy include that rebonding, which may have a barrier.", "from the edges of Si₀.₇₅Ge₀.₂₅, eV": {"over_valence": 0.52, "under_conduction": 0.37}, "from the edges of amorphous SiO₂, eV": {"over_valence": 4.33, "under_conduction": 3.14}, "eV in a cell of twice the area": 0.53}}, {"charges": "0/−1", "eV": {"HSE06": 0.0}, "against Si₀.₇₅Ge₀.₂₅": {"in the gap": ["HSE06", "HISS"], "under the valence edge": ["TASK", "r²SCAN"]}, "in_HSE06": {"both_charges_can_be_the_lowest": false, "mass_weighted_distortion_angstrom_root_u": 6.9, "note": "The two charges differ in their bonds, so the distortion and any relaxation energy include that rebonding, which may have a barrier.", "from the edges of Si₀.₇₅Ge₀.₂₅, eV": {"over_valence": 0.0, "under_conduction": 0.9}, "from the edges of amorphous SiO₂, eV": {"over_valence": 3.81, "under_conduction": 3.66}, "eV in a cell of twice the area": 0.01}}], "charge_states": [{"charge": "+1", "in_HSE06": {"net_spin_moment_mu_B": 0, "atoms": [{"atom": "H232", "bonds_angstrom": {"Si112": 1.473}, "iao_charge": -0.09}, {"atom": "Si112", "bonds_angstrom": {"H232": 1.473, "O161": 1.762, "Si109": 2.327, "Ge101": 2.374}, "bond_angles_degrees": [97.0, 106.3, 108.0, 108.2, 113.4, 122.1], "iao_charge": 0.52, "iao_charge_in_the_clean_stack": 0.53}, {"atom": "Si119", "bonds_angstrom": {"O186": 1.625, "O161": 1.808, "Si117": 2.32, "Si97": 2.357}, "bond_angles_degrees": [87.6, 100.0, 111.4, 115.6, 115.9, 124.2], "iao_charge": 0.9, "iao_charge_in_the_clean_stack": 0.49}], "new_bonds_angstrom": {"Si112–H232": 1.47, "Si119–O161": 1.81}, "broken_bonds_angstrom": {"Si112–Si119": 3.11}, "largest_move_of_a_host_atom_angstrom": {"within 5 Å": 1.34, "beyond": 0.41}, "included_correction_for_periodic_images_eV": 0.06, "near_atoms_angstrom": {"Si112": [-0.52, 0.52], "H232": [-1.48, 0.13, -0.25], "Si109": [1.17, -1.35], "O161": [2.16, -0.73], "O197": [2.0, -1.26, 0.05], "O177": [-1.71, -1.06, 1.94], "O193": [-1.21, -2.8, -0.02], "Si118": [-0.37, -2.86, -1.43], "Si155": [-2.34, -2.13, 0.92], "O166": [2.68, 1.71], "Si137": [-1.46, 3.02], "Si119": [1.17, 3.13, -1.33], "O170": [-3.4, -1.32, 0.0], "O186": [2.11, 3.12, -0.01], "Si154": [2.86, -2.24, 1.02], "Ge101": [-1.69, -3.35], "Si132": [-2.1, -0.59, 3.44], "Si97": [2.42, 2.59, -3.26], "Si117": [-0.28, 4.93, -1.54]}}, "change of HSE06's formation energy in a cell of twice the area, eV": 0.0, "higher_forms_without_the_electronic_search": {"HSE06": [{"eV_higher": 0.22, "net_spin_moment_mu_B": 0, "new_bonds_angstrom": {"Si112–H232": 1.61}, "broken_bonds_angstrom": {"Si109–Si112": 3.1}}], "r²SCAN": [{"eV_higher": 0.18, "net_spin_moment_mu_B": 0, "new_bonds_angstrom": {"Si112–H232": 1.62}, "broken_bonds_angstrom": {"Si109–Si112": 3.11}}, {"eV_higher": 0.24, "net_spin_moment_mu_B": 0, "new_bonds_angstrom": {"O161–H232": 0.99}}, {"eV_higher": 0.29, "net_spin_moment_mu_B": 0, "new_bonds_angstrom": {"O161–H232": 0.99}}, {"eV_higher": 0.38, "net_spin_moment_mu_B": 0, "new_bonds_angstrom": {"O170–H232": 1.0}}, {"eV_higher": 0.49, "net_spin_moment_mu_B": 0, "new_bonds_angstrom": {"Si110–H232": 1.58}, "broken_bonds_angstrom": {"Si110–Si120": 3.07}}]}}, {"charge": "0", "in_HSE06": {"net_spin_moment_mu_B": 1, "atoms": [{"atom": "H232", "bonds_angstrom": {"Si112": 1.515}, "iao_charge": -0.09}, {"atom": "Si109", "bonds_angstrom": {"O197": 1.64, "Si100": 2.321, "Si118": 2.334}, "bond_angles_degrees": [104.7, 112.9, 116.8], "iao_charge": 0.55, "iao_charge_in_the_clean_stack": 0.52}], "new_bonds_angstrom": {"Si112–H232": 1.51}, "largest_move_of_a_host_atom_angstrom": {"beyond": 0.13}, "hirshfeld_spins": {"Si109": 0.33, "Si112": 0.15, "H232": 0.09, "Si100": 0.07}, "hyperfine_couplings_MHz": [{"atom": "Si109", "isotope": "Si-29", "isotropic": -241.3, "principal_values": [-336.4, -194.9, -192.4]}, {"atom": "H232", "isotope": "H-1", "isotropic": 201.9, "principal_values": [196.5, 201.1, 208.1]}, {"atom": "Si104", "isotope": "Si-29", "isotropic": -39.0, "principal_values": [-49.4, -34.4, -33.3]}, {"atom": "Si100", "isotope": "Si-29", "isotropic": -34.9, "principal_values": [-49.1, -28.9, -26.7]}], "localised_orbitals": [{"eV": 0.99, "spin": "down", "filling": 0.0, "share_on_the_near_atoms": 0.6, "largest_shares": {"Si109": 0.25, "H232": 0.1, "Si112": 0.1, "Si100": 0.06}}], "included_correction_for_periodic_images_eV": 0.0, "near_atoms_angstrom": {"H232": [0.0, 0.0, 0.0], "Si112": [-0.27, -1.16], "Si109": [1.21, -1.27, -1.46], "O161": [-1.58, 1.7, -0.47], "O197": [2.04, -0.05], "O177": [-1.68, 1.96], "O193": [-1.17, -2.79, -0.01], "Si155": [-2.31, -2.09, 0.89], "Si119": [1.25, 2.72, -1.37], "Si118": [-0.35, -3.01, -1.43], "O170": [-3.31, -1.24, -0.04], "Si137": [-1.99, 3.0, 0.37], "O186": [2.17, 2.91, 0.0], "Ge101": [-1.55, 0.7, -3.22], "O166": [-1.49, 2.78, 1.87], "Si154": [2.92, -2.32, 0.98], "Si132": [-2.06, -0.58, 3.45], "Si100": [2.59, -1.14, -3.32]}}, "change of HSE06's formation energy in a cell of twice the area, eV": 0.0, "higher_forms_without_the_electronic_search": {"HSE06": [{"eV_higher": 0.12, "net_spin_moment_mu_B": 1, "new_bonds_angstrom": {"Si112–H232": 1.48}, "broken_bonds_angstrom": {"Si112–Si119": 2.99}}], "r²SCAN": [{"eV_higher": 0.13, "net_spin_moment_mu_B": 1, "new_bonds_angstrom": {"Si112–H232": 1.48}, "broken_bonds_angstrom": {"Si112–Si119": 2.97}}, {"net_spin_moment_mu_B": 1, "new_bonds_angstrom": {"Si109–H232": 1.57}}, {"eV_higher": 0.58, "net_spin_moment_mu_B": 1, "new_bonds_angstrom": {"Ge101–H232": 1.65}}]}}, {"charge": "−1", "formation_energy_eV": {"HISS": 1.86, "r²SCAN": 1.23}, "in_HSE06": {"net_spin_moment_mu_B": 0, "atoms": [{"atom": "H232", "bonds_angstrom": {"Si112": 1.506}, "iao_charge": -0.15}, {"atom": "Ge101", "bonds_angstrom": {"Si102": 2.426, "Si98": 2.428, "Ge89": 2.432}, "bond_angles_degrees": [97.3, 101.0, 102.0], "iao_charge": -0.24, "iao_charge_in_the_clean_stack": -0.12}, {"atom": "Si112", "bonds_angstrom": {"H232": 1.506, "O161": 1.664, "Si119": 2.326, "Si109": 2.354}, "bond_angles_degrees": [97.4, 100.9, 101.0, 106.9, 114.3, 130.3], "iao_charge": 0.56, "iao_charge_in_the_clean_stack": 0.53}], "new_bonds_angstrom": {"Si112–H232": 1.51}, "broken_bonds_angstrom": {"Ge101–Si112": 3.0}, "largest_move_of_a_host_atom_angstrom": {"within 5 Å": 0.9, "beyond": 0.84}, "included_correction_for_periodic_images_eV": -0.03, "near_atoms_angstrom": {"Si112": [0.91, -0.56], "H232": [0.78, 0.86, 0.84], "O161": [-1.34, 1.37, -0.27], "Si109": [1.1, -1.15], "O197": [2.12, -1.54, -0.05], "O177": [-1.71, -1.06, 1.94], "O193": [-1.27, -2.84, -0.02], "Si155": [-2.37, -2.09, 0.88], "Si118": [-0.38, -2.97, -1.41], "Si137": [-1.9, 2.75, 0.36], "Si119": [1.35, 2.77, -1.4], "Ge101": [-1.39, 0.75, -3.08], "O170": [-3.38, -1.23, -0.03], "O166": [-1.55, 2.72, 1.92], "O186": [2.42, 3.09, -0.18], "Si154": [2.98, -2.37, 1.0], "Si132": [-2.06, -0.6, 3.44], "Si102": [-2.98, -3.32], "Si98": [-2.97, 2.57, -3.29], "Ge89": [0.8, -5.27]}}, "change of HSE06's formation energy in a cell of twice the area, eV": 0.02, "higher_forms_without_the_electronic_search": {"r²SCAN": [{"eV_higher": 0.48, "net_spin_moment_mu_B": 0, "new_bonds_angstrom": {"Si109–H232": 1.52}, "broken_bonds_angstrom": {"Si100–Si109": 2.69}}, {"eV_higher": 0.58, "net_spin_moment_mu_B": 0, "new_bonds_angstrom": {"Si120–H232": 1.5}, "broken_bonds_angstrom": {"Si98–Si120": 2.9}}, {"eV_higher": 0.65, "net_spin_moment_mu_B": 0, "new_bonds_angstrom": {"Si112–H232": 1.53}}, {"eV_higher": 0.68, "net_spin_moment_mu_B": 0, "new_bonds_angstrom": {"Si111–H232": 1.54}}, {"eV_higher": 0.78, "net_spin_moment_mu_B": 0, "new_bonds_angstrom": {"Si98–H232": 1.62}}, {"eV_higher": 0.89, "net_spin_moment_mu_B": 0, "new_bonds_angstrom": {"Si102–H232": 1.61}}, {"eV_higher": 0.99, "net_spin_moment_mu_B": 0, "new_bonds_angstrom": {"Si137–H232": 1.62}}, {"eV_higher": 1.11, "net_spin_moment_mu_B": 0, "new_bonds_angstrom": {"Ge101–H232": 1.67}}]}}], "agreement_of_the_functionals": {"formation_energies_of_one_sign": "3 of 3"}, "run_times": ["r²SCAN relaxation in our DFT code, 33 runs (231 to 232 atoms): 51 to 707 s each on 16 vCPUs (AMD EPYC, AMD EPYC 9755, AMD EPYC 9R45, Intel Xeon, Intel Xeon 6975P-C).", "search of the defect's forms with the learned potential PET-MAD, 2 runs (232 atoms): 396 to 498 s each on 16 vCPUs (AMD EPYC).", "r²SCAN single point with a search for lower states in our DFT code, 4 runs (231 to 232 atoms): 132 to 254 s each on 16 vCPUs (AMD EPYC, Intel Xeon).", "r²SCAN rough single points on the proposed forms in our DFT code, 8 runs (232 atoms): 75 to 253 s each on 16 vCPUs (AMD EPYC, Intel Xeon).", "relaxations with a learned potential, and not DFT, 6 runs (232 atoms): 5 to 14 s each on one shared H100.", "HSE06 relaxation in our DFT code, 6 runs (231 to 232 atoms): 279 to 720 s each on 16 vCPUs (AMD EPYC, Intel Xeon).", "HSE06 single point with a search for lower states in our DFT code (231 atoms): 31 s on one H200.", "HSE06 single point with a search for lower states in our DFT code, 5 runs (232 atoms): 601 to 1,381 s each on 32 vCPUs (AMD EPYC, Intel Xeon).", "HISS single point with a search for lower states in our DFT code, 3 runs (232 atoms): 667 to 1,066 s each on 32 vCPUs (AMD EPYC, Intel Xeon).", "HISS single point with a search for lower states in our DFT code (231 atoms): 48 s on one H200.", "TASK single point with a search for lower states in our DFT code, 4 runs (231 to 232 atoms): 124 to 916 s each on 16 vCPUs (AMD EPYC, Intel Xeon, Intel Xeon 6975P-C).", "HSE06 relaxation in our DFT code (462 atoms): 39 s on one H200.", "HSE06 relaxation in our DFT code, 3 runs (463 atoms): 37 to 75 s each on one H100."]}